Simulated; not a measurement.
{"formula": "MgTiN2", "space_group": "Pnma", "property": "large polarons", "method": {"name": "r²SCAN, by Fröhlich's model and Feynman's solution of it, from the band masses, the Born charges and the vibrations at Γ", "program": "dft", "known_error": "In our tests on six simple semiconductors and halides, the electrons' coupling lay within 20% of the value that follows from measurements in five (listed by Devreese, arXiv:cond-mat/0004497) and was half of it in CuCl (whose measured phonon we took from memory), and holes, edges of d or f bands and compounds of Pb, Bi or Po weren't tested."}, "notes": ["Masses are in electron masses, at the polar phonons' energy from each band edge, and α is the Fröhlich coupling. The model leaves out short-range forces, which can trap a carrier whatever its α."], "caution": "Some of these results are doubtful; see the notes after them.", "structure": {"cell": {"a": 6.073, "b": 4.258, "c": 7.077}, "sites": [["Mg", "4c", 0.0839, 0.25, 0.1198], ["Ti", "4c", 0.0772, 0.25, 0.6282], ["N", "4c", 0.4031, 0.25, 0.64], ["N", "4c", 0.4294, 0.25, 0.1117]], "relaxed_in": "r²SCAN", "starting_structure": "a calculated one from the Materials Project"}, "values": {"electron_frohlich_coupling": 1.52, "electron_polaron_binding_meV": 107, "electron_polaron_mass_m_e": 1.1, "hole_frohlich_coupling": 1.06, "hole_polaron_binding_meV": 74, "hole_polaron_mass_m_e": 0.51, "mean_longitudinal_polar_phonon_meV": 69}, "ground_state": {"method": "r²SCAN", "program": "dft", "energy_above_hull_meV_per_atom": 36, "magnetic_order": "none"}, "notes_on_the_results": {"notes": ["ε∞ is 7.53 and ε₀ is 80.0, and 1/ε∞ − 1/ε₀, as a mean over directions, is 0.110. The longitudinal polar modes that screen most lie between 28 and 101 meV. One mean stands for them only roughly.", "Electrons, at Γ: the conductivity mass is 0.73, and α uses ⟨√m⟩² = 0.95. Summed over the polar modes, α is 1.52, and with a mean phonon of 69 meV the length √(ħ/2mω) is 7.6 Å. The polaron is bound by 107 meV, and its mass is 1.1. With the band's anisotropy, the coupling is taken to add to the polaron's mass as α = 2.20 would in a round band. By direction and band, the masses run from about 0.31 to 3.4 or more, so one mass stands for them only roughly.", "Holes, at Γ: the conductivity mass is 0.40, and α uses ⟨√m⟩² = 0.45. Summed over the polar modes, α is 1.06, and with a mean phonon of 69 meV the length √(ħ/2mω) is 11.1 Å. The polaron is bound by 74.0 meV, and its mass is 0.51. With the band's anisotropy, the coupling is taken to add to the polaron's mass as α = 1.26 would in a round band. By direction and band, the masses run from about 0.21 to 0.78 or more, so one mass stands for them only roughly.", "With so narrow a calculated gap, ε∞ and a light band's mass can be far off, and the polarons' values with them.", "The remaining notes are on the crystal's structure and ground state.", "The crystal lies 36 meV per atom above another structure of this formula, one from the Materials Project in space group R-3m.", "At its size, the gap in r²SCAN is typically 20 to 40% too narrow, by our tests, and can be under half the real one."]}, "run_times": {"this_property": ["r²SCAN DFPT Γ-point phonons, permittivity and Born charges with their ground state (16 atoms, 120 k-points, 616-point k-mesh for the density and further k-points of its own for the field's response): 1.9 min on 16 vCPUs (AMD EPYC).", "r²SCAN DFPT Γ-point phonons with their ground state (16 atoms, 480 k-points): 80 s on 16 vCPUs (AMD EPYC).", "r²SCAN single point with band energies (16 atoms, 120 k-points, bands at 56 k-points): 10 s on 16 vCPUs (AMD EPYC).", "Together these used 54 vCPU-minutes."]}}